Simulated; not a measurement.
{"formula": "AcCoPH", "space_group": "P4/nmm", "property": "magnetic ground state among collinear orders", "method": {"name": "r²SCAN", "program": "dft", "known_error": "On metals of V to Ni other than oxides and halides in our tests, it told rightly whether a magnet has a net moment or is an antiferromagnet in 82 of 96, made strong magnets' net moments 14% too large on average, and gave moments to 13 of 22 that have no magnetic order."}, "notes": ["The moments are spins alone, and a site's is that within a sphere whose radius is about 0.4 of its atom's shortest bond.", "The values with spin–orbit coupling rest on a further run, with no atom moved and the spins started along c. All the others leave it out.", "The polarisation is averaged over about 0.1 eV.", "Moments that are too large can reverse the polarisation's sign, as they do in iron.", "In our tests r²SCAN made most magnetic metals' net moments too large, a few by over half. A weak moment can be several times too large, and even a large one may not be real.", "r²SCAN puts the magnetic metals Cr, Fe and Co too low in energy beside many of their compounds, so this crystal's energy above the hull may be too high."], "caution": "Some of these results are doubtful; see the notes after them.", "structure": {"origin_choice": 2, "cell": {"a": 3.948, "c": 8.52}, "sites": [["Ac", "2c", 0.25, 0.25, 0.3091], ["Co", "2a", 0.75, 0.25, 0], ["P", "2c", 0.25, 0.25, 0.8723], ["H", "2b", 0.75, 0.25, 0.5]], "relaxed_in": "r²SCAN", "starting_structure": "a calculated one from the Alexandria database"}, "values": {"magnetic_order": "ferromagnetic", "kind_of_order_is_decided_in_this_method": false, "net_moment_μB_per_formula_unit": 0.77, "magnetisation_T": 0.13, "site_moments_μB": {"Co": 0.8}, "spin_polarisation_at_fermi_level_percent": 5, "with_spin_orbit": {"sizes_of_spin_moments_μB": {"Co": 0.77}, "net_spin_moment_μB_per_formula_unit": 0.7}, "without_it_on_the_same_k_points": {"sizes_of_spin_moments_μB": {"Co": 0.78}, "net_spin_moment_μB_per_formula_unit": 0.71}, "list_of_orders": [{"order": "parallel spins", "energy_meV_per_magnetic_atom": 0}, {"order": "spins opposed in none of the Co–Co pairs at 2.79 Å and all at 8.52 Å", "energy_meV_per_magnetic_atom": 2.7}, {"order": "spins opposed in 1/4 of the Co–Co pairs at 2.79 Å and none at 8.52 Å", "energy_meV_per_magnetic_atom": 29}, {"order": "spins opposed in 1/4 of the Co–Co pairs at 2.79 Å and all at 8.52 Å", "energy_meV_per_magnetic_atom": 30}, {"order": "spins opposed in all of the Co–Co pairs at 2.79 Å and all at 8.52 Å (0.5 μB on Co)", "energy_meV_per_magnetic_atom": 139}]}, "ground_state": {"method": "r²SCAN", "program": "dft", "energy_above_hull_meV_per_atom": 41}, "notes_on_the_results": {"notes": ["By their coarse meshes of k-points, the list's energies can be several meV off.", "The magnetic order is undecided, since the lowest states are too close to rank with confidence. One of them has opposed spins and no net moment, and the values are for another.", "This is the lowest state found from 12 collinear starts. The list's distances and energies, per Co, are from rougher runs with fewer k-points, on the structure relaxed from parallel spins. With the full k-points, and relaxed only where that promised a gain, the best other state lies 2.0 meV per Co higher. The list leaves out further states, from +56 up."]}}